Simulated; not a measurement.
{"formula": "Ni3Pd12Zn", "space_group": "P4/mmm", "property": "magnetocrystalline anisotropy and orbital moments", "method": {"name": "r²SCAN with spin–orbit coupling, in the projected form, by second variation, summed by tetrahedra, without the spins' canting", "program": "dft", "known_error": "On 20 ferromagnetic metals in our tests, given their measured structures and orders, it had the measured easy direction for 16 and the anisotropy constant within a factor of two for 10, but another order can reverse its sign. r²SCAN has no unique form for spins that can tilt. On 60 random magnets with small cells, in the DFT code but with smearing, older PAW data and coarser k-meshes, the spin–orbit part in its multicollinear form, which we trust less, differed from the projected form's by a median of 21%, and had the other sign for 6."}, "notes": ["These values belong to the calculated collinear order, which may well not be the real one, and another order would have others.", "The anisotropy is for 0 K, and includes the dipolar energy. We haven't tested the orbital moments against measurements.", "An element's sites are numbered as they come in the structure.", "The remaining notes are on the crystal's structure and ground state.", "r²SCAN can give a metal moments that are too large, or that the real one lacks, and can choose the wrong order."], "caution": "Some of these results are doubtful; see the notes after them.", "values": {"anisotropy_constant_MJ_per_m3": -0.019, "anisotropy_energy_meV_per_magnetic_atom": -0.0091, "easy_plane_at_right_angles_to": "c", "direction_is_clear_of_the_k_point_error": false, "spin_magnetisation_T": 0.34, "orbital_moments_μB": {"spins along c": {"Ni1": 0.1, "Ni2": 0.083, "Pd1": 0.038, "Pd2": 0.014, "Pd3": 0.038, "Pd4": 0.041, "Pd5": 0.026}, "spins along [110]": {"Ni1": 0.084, "Ni2": 0.099, "Pd1": 0.036, "Pd2": 0.019, "Pd3": 0.038, "Pd4": 0.041, "Pd5": 0.025}}}, "structure": {"cell": {"a": 3.836, "c": 15.38}, "sites": [["Ni", "1a", 0, 0, 0], ["Ni", "2g", 0, 0, 0.2474], ["Pd", "1c", 0.5, 0.5, 0], ["Pd", "1d", 0.5, 0.5, 0.5], ["Pd", "2h", 0.5, 0.5, 0.2481], ["Pd", "4i", 0, 0.5, 0.1244], ["Pd", "4i", 0, 0.5, 0.3721], ["Zn", "1b", 0, 0, 0.5]], "relaxed_in": "r²SCAN", "starting_structure": "a calculated one from the Alexandria database"}, "ground_state": {"method": "r²SCAN", "program": "dft", "energy_above_hull_meV_per_atom": 49, "magnetic_order": "ferromagnetic", "kind_of_order_is_decided_in_this_method": false}, "notes_on_the_results": {"notes": ["Spin–orbit coupling is added to the collinear state by second variation. In r²SCAN the spin moments within atomic spheres are Ni1 1.04, Ni2 1.09, Pd1 0.37, Pd2 0.18, Pd3 0.33, Pd4 0.38, Pd5 0.25 μB. The magnetic atoms are taken to be those of Ni1 and Ni2.", "The spins come out lying in the plane at right angles to c. Along c they cost 0.0091 meV per magnetic atom more, so K = −0.019 MJ/m³, to within about 0.058 from the k-points and how they are summed. K is too near its error, so which direction is easier isn't settled.", "In meV per magnetic atom, the energy along [110] less that along c is made of −0.0132 from spin–orbit coupling in second variation with smearing, +0.0074 from removing the smearing and −0.0033 from the dipolar fields between the atoms (without a sample's shape). Half the change in each element's spin–orbit energy is Ni −0.0353, Pd +0.0127, Zn +0.0009. That splits what two elements cause together equally between them, and would add up to the first part if second order were exact. Here the shares add up to −0.0217, which is far from it, so they are at best a rough guide to which element causes the anisotropy.", "Orbital moments are means over a site's atoms, projected on orthogonalised (Löwdin) atomic orbitals, in second variation, and positive where parallel to the atom's spin.", "The anisotropy field 2|K|/M would be 0.144 T, but no field, magnetic hardness or energy product is given as a value, since K's sign isn't settled.", "The dipolar part is summed over the spin density of the run without spin–orbit coupling. It leaves out each atom's field on itself, taking an atom to be all the points that lie nearest to it.", "In its projected form, r²SCAN sees the spin density only along the direction that is being tested, so a tilt of the spins away from that direction has no exchange field. Symmetry lets the spins cant when they lie along some of these directions. The projected form leaves out the energy of that canting, which can exceed the whole anisotropy, and reverse its sign.", "By the DFT code's own check, second variation's spin–orbit part may be off even in sign, through terms of higher order in the coupling or too coarse a k-mesh.", "By the DFT code's own check, the state without spin–orbit coupling may be unstable. No lower one was sought, and it could have another anisotropy.", "The finest k-mesh has 1,600 points. The directions' energies are summed on it by tetrahedra, which have no smearing but converge more slowly with the k-mesh. The density, the spin and orbital moments and the elements' shares have a Gaussian smearing of 0.1 eV. The PAW data and the cutoff, of 528 eV, are the defaults of the DFT code.", "The remaining notes are on the crystal's structure and ground state.", "The magnetic order is undecided, since the lowest states are too close to rank with confidence."]}, "run_times": {"this_property": ["r²SCAN single point (16 atoms, 200 k-points, spin-polarised): 1.8 min on 8 vCPUs (Intel Xeon).", "NumPy and SciPy, dipolar sum over the spin density: 16 s on 8 vCPUs (Intel Xeon).", "r²SCAN single point with force-theorem magnetic anisotropy, continued from the converged state (16 atoms, 200 k-points, 1,600-point k-mesh for the non-self-consistent bands, spin-polarised): 6.5 min on 8 vCPUs (Intel Xeon).", "Together these used 68 vCPU-minutes."]}}